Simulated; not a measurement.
{"formula": "Sr2MnNbO6", "space_group": "I4/m", "property": "electric field gradients and quadrupole couplings", "method": {"name": "r²SCAN+U (U = 1.7 eV on Mn)", "program": "dft", "known_error": "In our tests on 74 crystals, none a known magnet or with a U, 83 quadrupole couplings lay typically 10% from the measured ones, but small ones can be far off, and in four salts with nearly degenerate d orbitals Fe's Mössbauer splittings were mostly 1.6 to 3 times too large."}, "notes": ["The gradients are for atoms at rest. Vzz is the tensor's principal value of largest size. A coupling is the size of eQVzz/h, for the isotope's tabulated quadrupole moment Q (Stone, IAEA, INDC(NDS)-0833, 2021). A site's number counts its element's sites in the structure's order.", "The gradients are those of the magnetic state, whose order, uneven filling of the orbitals or slight distortion can give a site a gradient or an asymmetry that the structure's symmetry forbids. Where it makes a site's atoms differ, the largest is given. An NQR line leaves out the hyperfine field of that order, which would split it.", "The remaining notes are on the crystal's structure and ground state.", "In our tests on oxides, the gap in r²SCAN with a U missed measured ones by 0.5 eV on average, and was about as often too wide as too narrow.", "r²SCAN+U can choose the wrong magnetic order, or give one to a crystal that really has none."], "caution": "Some of these results are doubtful; see the notes after them.", "values": {"sites": {"Sr": {"Vzz_1e21_V_per_m2": -2.45, "asymmetry": 0.0, "isotope": "87Sr", "quadrupole_coupling_size_MHz": 18.1, "highest_NQR_line_MHz": 3.02}, "Mn": {"Vzz_1e21_V_per_m2": -3.41, "asymmetry": 0.01, "isotope": "55Mn", "quadrupole_coupling_size_MHz": 27.2, "highest_NQR_line_MHz": 8.16}, "Nb": {"Vzz_1e21_V_per_m2": -5.82, "asymmetry": 0.01, "Vzz_axis": "along c (towards a neighbouring O)", "isotope": "93Nb", "quadrupole_coupling_size_MHz": 45.0, "highest_NQR_line_MHz": 7.5}, "O1": {"Vzz_1e21_V_per_m2": 0.022, "asymmetry": 0.95, "isotope": "17O", "quadrupole_coupling_size_MHz": 0.014, "highest_NQR_line_MHz": 0.004}, "O2": {"Vzz_1e21_V_per_m2": 4.52, "asymmetry": 0.22, "isotope": "17O", "quadrupole_coupling_size_MHz": 2.8, "highest_NQR_line_MHz": 0.831}}}, "structure": {"cell": {"a": 5.46, "c": 8.385}, "sites": [["Sr", "4d", 0, 0.5, 0.25], ["Mn", "2a", 0, 0, 0], ["Nb", "2b", 0, 0, 0.5], ["O", "4e", 0, 0, 0.2651], ["O", "8h", 0.2053, 0.2864, 0]], "relaxed_in": "r²SCAN+U (U = 1.7 eV on Mn)", "starting_structure": "a calculated one from the Open Quantum Materials Database"}, "ground_state": {"method": "r²SCAN+U", "program": "dft", "energy_above_hull_meV_per_atom": 0, "magnetic_order": "antiferromagnetic"}, "notes_on_the_results": {"notes": ["By Löwdin's projections, Nb's d orbitals hold 3.11 electrons, and dxy + dx²−y² − (dxz + dyz)/2 − dz² is −0.04, with z along the axis of Vzz. These counts move charge from anions to cations, so they compare only between sites with like neighbours, and to about 0.03 electron. A positive imbalance makes Vzz more positive, but uneven p orbitals, which aren't counted, often outweigh it.", "Where the asymmetry is near 1, Vzz's sign and axis say little.", "The remaining notes are on the crystal's structure and ground state.", "The crystal's relaxation began in space group P-1 with 10 atoms in the primitive cell, and ended within 0.03 Å of the higher symmetry of space group I4/m.", "In rougher runs, whose k-points may differ, another magnetic order lies only 1.2 meV per Mn above the one that is given, and has a gap in r²SCAN+U that is about 0.7 eV wider.", "The electrons with a U may settle in several states, and this is the lowest that a search found in this cell."]}, "run_times": {"this_property": ["r²SCAN+U single point with electric field gradients (20 atoms, 196 k-points, spin-polarised): 40 s on 16 vCPUs (AMD EPYC).", "r²SCAN+U single point (20 atoms, 196 k-points, spin-polarised): 35 s on 16 vCPUs (AMD EPYC).", "Together these used 20 vCPU-minutes."]}}